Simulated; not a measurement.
{"formula": "Sr(OH)2", "space_group": "Pnma", "property": "orbital make-up of the electronic states", "method": {"name": "r²SCAN, with Löwdin's projections of the states", "program": "our DFT code", "known_error": "In our tests on 61 crystals, our DFT code and VASP agreed within 0.05 eV on a centre and 1 point on a share nine times in ten, but another choice of orbitals often changes a share by 10 to 60% of itself, and typically moves a centre by 0.1 eV, or by 0.3 for an early metal's d and 0.7 for a metal's p."}, "notes": ["Our DFT code projects the states on free atoms' orbitals, made orthogonal by Löwdin's method, and our own script averages over energy, so counts and shares are approximate.", "A shell's centre is the mean energy of the middle 80% of its filled states, over all its element's atoms, and its marks are the means around their 10% and 90% points. Its count includes its share of the bonds, so a formally empty shell has one too.", "What a shell has below the lowest energy that is counted, as in the 2s bands of N, O and F, is left out, so its count can be short.", "Energies are from the valence-band top, and states are counted down to −12 eV. A shell may have gaps between its marks, so its centre is a mean and needn't be a level. Weight in a distant band can pull a mark far out, and the centre too.", "The shares of the highest filled and the lowest empty state are means over any states that are degenerate with them. Those within 0.3 eV can differ, since a flatter band nearby can outweigh that state.", "The empty d shell of Sr is projected on for the shares, and not for the counts.", "The d shell of Sr is wide enough to take in part of the neighbours' states, so its weight in the filled states can be too high.", "The remaining notes are on the crystal's structure and ground state.", "The gap in r²SCAN is typically 20 to 30% too narrow, by our tests."], "caution": "Some of these results are doubtful; see the notes after them.", "values": {"filled_shells": {"O 2p": {"electrons_per_atom": 5.2, "centre_eV": -1.56, "lower_mark_eV": -4.5, "upper_mark_eV": -0.3}, "H 1s": {"electrons_per_atom": 0.3, "centre_eV": -4.45, "lower_mark_eV": -4.8, "upper_mark_eV": -4.0}}, "shares_within_0.3_eV_of_the_valence_band_top_percent": {"O 2p": 96, "Sr 4d": 2, "the rest": 2}, "shares_within_0.3_eV_of_the_conduction_band_bottom_percent": {"H 1s": 14, "O 2p": 6, "Sr 4d": 2, "the rest": 79}, "shares_of_the_highest_filled_state_percent": {"O 2p": 98, "the rest": 2}, "shares_of_the_lowest_empty_state_percent": {"H 1s": 13, "O 2p": 3, "Sr 4d": 1, "the rest": 82}}, "structure": {"cell": {"a": 9.833, "b": 3.915, "c": 6.041}, "sites": [["Sr", "4c", 0.1602, 0.25, 0.102], ["O", "4c", 0.3737, 0.25, 0.8706], ["O", "4c", 0.3939, 0.25, 0.3473], ["H", "4c", 0.4093, 0.25, 0.1885], ["H", "4c", 0.4717, 0.25, 0.8718]], "relaxed_in": "r²SCAN", "starting_structure": "a calculated one from the Materials Project"}, "ground_state": {"method": "r²SCAN", "program": "our DFT code", "energy_above_hull_meV_per_atom": 0, "magnetic_order": "none"}, "notes_on_the_results": {"notes": ["The rest of the states lies in shells that aren't named, such as most elements' outer s, or in no orbital, as between the atoms. At the conduction-band bottom it is so large that the named shells are a poor description. Most metals' empty p shells aren't projected on, so their neighbours' counts and shares take in part of that weight.", "The remaining notes are on the crystal's structure and ground state.", "An estimate puts this formula's other structure higher. It rests on a stored DFT result in ABINIT's r²SCAN, shifted by a fit to the scale of our DFT code's r²SCAN. Only the shift depends on a structure that a learned potential relaxed."]}, "run_times": {"this_property": ["Our DFT code, r²SCAN single point with density of states, 2 runs (20 atoms, 84 k-points, 756-point k-mesh for the density of states): 18 to 19 s each on 16 vCPUs (AMD EPYC).", "Of these, the runs added for the analysis of the shells (methods run: r²SCAN) used 4.8 vCPU-minutes.", "Of these, the runs added for the analysis of the band edges (methods run: r²SCAN) used 5.1 vCPU-minutes.", "A calculation may also rest on runs that weren't added for it."]}}